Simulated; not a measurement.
{"series": "Knocking atoms off a monolayer of MoS₂, then modified (added O: 8 in the cell, or 5.7 per nm²), along the normal", "what_changes": "the kicked atoms", "about": "These values are gathered from the members' own records, and the series may have further members that aren't given here. A pair of members is compared in the methods that have both. The methods disagree on it if two put it in opposite orders, each by more than any stated margin, and it's otherwise too close to tell if one is within that margin. Signs are counted likewise. A percentage is null where the mean size is within the margin. Agreement between methods doesn't show that they're right.", "quantities": [{"quantity": "the least kick that takes it off, in eV", "methods_and_checks": ["Molecular dynamics in r²SCAN in VASP, on few k-points, with each threshold found to within 3%. Where surfaces are compared, each has one site, chosen for its few bonds to the host, and beside a foreign atom if any is. It needn't be the easiest site. A group's atoms all get the same velocity, and the threshold for a recoil of just one of them could be quite different. A sample was searched again in other functionals. Three thresholds in r²SCAN were checked against electron-beam damage. A threshold's largest part is the energy to free an atom, which was checked by 24 elements' cohesive energies, without zero-point or spin–orbit terms. In r²SCAN those are a mean of 0.36 eV (6%) off, and the differences between elements 0.51 eV (25%), of which 94% have the right sign. The three thresholds meet the marks that were set beforehand, and those differences miss theirs, of 20%. Neither check has a surface of this sort, so it's unchecked."], "members": [{"member": "MoO₆S from atom 51, with 1 bond to O", "note": "Its own record lists doubts.", "r²SCAN": 2.34}, {"member": "S from atom 38, with 3 bonds to Mo and S", "note": "Its own record lists doubts.", "r²SCAN": 6.62}, {"member": "SO₂ from atom 33, with 3 bonds to Mo and O", "note": "SMoO₆ leaves. Its own record lists doubts.", "r²SCAN": 3.25}, {"member": "SO₃ from atom 33, with 3 bonds to Mo and O", "note": "Its own record lists doubts.", "r²SCAN": 3.7}]}, {"quantity": "the frozen removal energy, in eV", "methods_and_checks": ["In VASP, on few k-points. The energy to take the kicked atoms far away with every atom frozen, theirs and the slab's, as single points on the r²SCAN structure. The slab and the free atoms are each neutral, and each the lowest that a few starting spins led to. The other methods start from r²SCAN's electronic states, and only rVV10 has long-range dispersion. Nothing relaxes, so it's more than a desorption energy. It can't be measured."], "members": [{"member": "MoO₆S from atom 51, with 1 bond to O", "note": "Its own record lists doubts.", "r²SCAN": 2.95, "r²SCAN+rVV10": 3.45, "PBEsol": 2.83, "RPBE": 1.72, "HSE06": 2.77}, {"member": "S from atom 38, with 3 bonds to Mo and S", "note": "Its own record lists doubts.", "r²SCAN": 4.91, "r²SCAN+rVV10": 5.16, "PBEsol": 5.56, "RPBE": 4.27, "HSE06": 4.88}, {"member": "SO₂ from atom 33, with 3 bonds to Mo and O", "note": "Its own record lists doubts.", "r²SCAN": 5.23, "r²SCAN+rVV10": 5.41, "PBEsol": 5.39, "RPBE": 4.23, "HSE06": 5.46}, {"member": "SO₃ from atom 33, with 3 bonds to Mo and O", "note": "Its own record lists doubts.", "r²SCAN": 5.63, "r²SCAN+rVV10": 5.84, "PBEsol": 5.43, "RPBE": 4.39, "HSE06": 5.92}], "agreement": {"margin": 0.1, "all methods": {"on_each_member's_sign": {"agree": 4, "disagree": 0}, "on_each_pair's_order": {"agree": 3, "disagree": 2, "too_close_to_tell": 1}}, "r²SCAN+rVV10 against r²SCAN": {"on_each_member's_sign": {"agree": 4, "disagree": 0}, "on_each_pair's_order": {"agree": 6, "disagree": 0}, "mean_difference": 0.285, "mean_absolute_difference_as_percent_of_the_mean_size": 6.1, "mean_absolute_difference_in_changes_between_members_as_percent_of_their_mean_size": 12.0}, "PBEsol against r²SCAN": {"on_each_member's_sign": {"agree": 4, "disagree": 0}, "on_each_pair's_order": {"agree": 3, "disagree": 2, "too_close_to_tell": 1}, "mean_difference": 0.122, "mean_absolute_difference_as_percent_of_the_mean_size": 6.0, "mean_absolute_difference_in_changes_between_members_as_percent_of_their_mean_size": 33.9}, "RPBE against r²SCAN": {"on_each_member's_sign": {"agree": 4, "disagree": 0}, "on_each_pair's_order": {"agree": 5, "disagree": 0, "too_close_to_tell": 1}, "mean_difference": -1.03, "mean_absolute_difference_as_percent_of_the_mean_size": 22.0, "mean_absolute_difference_in_changes_between_members_as_percent_of_their_mean_size": 24.3}, "HSE06 against r²SCAN": {"on_each_member's_sign": {"agree": 4, "disagree": 0}, "on_each_pair's_order": {"agree": 6, "disagree": 0}, "mean_difference": 0.0775, "mean_absolute_difference_as_percent_of_the_mean_size": 3.9, "mean_absolute_difference_in_changes_between_members_as_percent_of_their_mean_size": 20.0}}}]}